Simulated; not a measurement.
{"formula": "Ta7Se12", "space_group": "C2/m", "property": "relaxed structure and formation energy", "method": {"name": "r²SCAN+rVV10", "program": "dft", "known_error": "On layered crystals in our tests, it missed measured formation enthalpies by 0.08 eV per atom and volumes by 1.9% on average. Its competing phases and elements may have used one too. Put on one zero, their energies agreed within 0.13 meV per atom in nine of ten, but about one magnetic run in fifty ended in another state."}, "notes": ["A learned potential took the relaxation's first steps, and DFT finished it. No distortion of lower symmetry was looked for, except any that an order of spins or orbitals brings, so the crystal may be unstable against one.", "The values with spin–orbit coupling rest on a further run, with no atom moved and the spins started along c. All the others leave it out.", "The hull is built from a list of measured and predicted phases of these elements, in the same method. Most of those were relaxed by a learned potential and then loosely by DFT, which in a few left the potential's cell as it was.", "In our tests the cohesive energies of 22 transition metals missed by 0.4 eV per atom on average, and a compound carries its elements' errors in proportion.", "The states at the Fermi level are averaged over about 0.1 eV.", "A label such as Ta1 counts that element's sites, in the structure's order.", "The formation energy is relative to bcc Ta and trigonal Se.", "Our list of phases has no other structure of this formula, so none was compared.", "The magnetic orders were compared without spin–orbit coupling, which is strong on Ta, and can change which is lowest.", "r²SCAN+rVV10 can give a metal moments that are too large, or that the real one lacks, and can choose the wrong order."], "caution": "Some of these results are doubtful; see the notes after them.", "structure": {"cell": {"a": 5.961, "b": 10.325, "c": 13.169, "beta": 98.68}, "sites": [["Ta", "2a", 0, 0, 0], ["Ta", "4i", 0.0838, 0, 0.251], ["Ta", "8j", 0.0839, 0.3334, 0.2516], ["Se", "4i", 0.2065, 0, 0.6214], ["Se", "4i", 0.2979, 0, 0.8788], ["Se", "8j", 0.2096, 0.1692, 0.1213], ["Se", "8j", 0.2073, 0.3335, 0.6214]], "relaxed_in": "r²SCAN+rVV10", "before_relaxation": {"source": "a guess, made by putting other elements into another crystal's structure, and relaxing or resizing it with learned potentials", "space_group": "C2/m", "cell": {"a": 6.012, "b": 10.415, "c": 13.594, "beta": 98.5}, "sites": [["Ta", "2a", 0, 0, 0], ["Ta", "4i", 0.0803, 0, 0.2401], ["Ta", "8j", 0.0807, 0.3334, 0.242], ["Se", "4i", 0.2106, 0, 0.6362], ["Se", "4i", 0.3016, 0, 0.884], ["Se", "8j", 0.2087, 0.1702, 0.116], ["Se", "8j", 0.2126, 0.3339, 0.6362]]}}, "values": {"formation_energy_eV_per_atom": -0.915, "energy_above_hull_meV_per_atom": 0, "cohesive_energy_eV_per_atom": 5.69, "band_gap_eV": 0.0, "states_at_fermi_level_per_eV_per_atom": 0.38, "unenhanced_sommerfeld_coefficient_mJ_per_K2_per_mol_of_atoms": 0.9, "density_g_per_cm3": 9.18, "volume_Å3_per_atom": 21.08, "magnetic_order": "ferromagnetic", "kind_of_order_is_decided_in_this_method": false, "net_moment_μB_per_formula_unit": 0.59, "formation_energy_with_spin_orbit_eV_per_atom": -0.913, "band_gap_with_spin_orbit_eV": 0.0, "states_at_fermi_level_with_spin_orbit_per_eV_per_atom": 0.38, "dimensions_of_bonding": 2, "is_polar": false, "nearest_neighbours_Å": {"Ta–Se": 2.56}, "neighbours": {"Ta1": "6 Se at 2.56 Å and 2 Ta at 3.27 Å [TaSe₆ octahedron, angles 86 to 94°]", "Ta2": "6 Se (3 at 2.59 and 3 at 2.63 Å) and 7 Ta (1 at 3.27 and 6 at 3.44 Å) [TaSe₆ trigonal prism]", "Ta3": "6 Se (3 at 2.59 and 3 at 2.60 Å) and 6 Ta at 3.44 Å [TaSe₆ trigonal prism]", "Se1 and Se4": "3 Ta at 2.59 Å", "Se2 and Se3": "4 Ta at 2.56 to 2.63 Å"}, "lowest_mixture_of_other_formulas": [{"formula": "Ta2Se3", "space_group": "C2/m", "share_of_atoms": 0.526, "formation_energy_eV_per_atom": -0.875, "structure_is_by_analogy": true}, {"formula": "TaSe2", "space_group": "P6_3/mmc", "share_of_atoms": 0.474, "formation_energy_eV_per_atom": -0.938, "structure_is_from": "the Materials Project"}], "energy_above_that_mixture_meV_per_atom": -11}, "notes_on_the_results": {"notes": ["Another state ties with parallel spins, which are shown by convention.", "Through its 6 Se, Ta1 shares faces with 2 Ta, and corners with 12 Ta (Ta–Se–Ta 134°). Through its 6 Se, Ta2 shares a face with 1 Ta, and edges with 6 Ta. Through its 6 Se, Ta3 shares edges with 6 Ta, and corners with 3 Ta (Ta–Se–Ta 134°).", "The strongest bonds, judged by their lengths, form layers, and the shortest contact between those is Se–Se at 3.73 Å.", "The magnetic order is undecided, since the lowest states are too close to rank with confidence."]}, "run_times": {"relaxation_and_ground_state": ["The learned potential PET-MAD, first guess at the structure, which DFT may not use (19 atoms): 15 s on 4 vCPUs (AMD EPYC).", "r²SCAN+rVV10 single point, 12 runs: from 13 s (19 atoms, 80 k-points, light settings) to 2.6 min (76 atoms, 36 k-points, spin-polarised, light settings) on 16 vCPUs (AMD EPYC), summing to 9.4 min.", "r²SCAN+rVV10 relaxation, 6 runs (spin-polarised): from 70 s (19 atoms, 108 k-points, 8 steps) to 7.0 min (76 atoms, 75 k-points, 4 steps) on 16 vCPUs (AMD EPYC), summing to 21 min.", "r²SCAN+rVV10 single point with band energies (19 atoms, 300 k-points, bands at 204 k-points, spin-polarised): 1.9 min on 16 vCPUs (AMD EPYC).", "r²SCAN+rVV10 single point with density of states (19 atoms, 50 k-points, 400-point k-mesh for the density of states, spin-polarised): 43 s on 16 vCPUs (AMD EPYC).", "r²SCAN+rVV10+SOC single point with density of states (19 atoms, 50 k-points, 400-point k-mesh for the density of states): 17 min on 16 vCPUs (AMD EPYC).", "Together these used 13 vCPU-hours."]}}